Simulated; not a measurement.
{"formula": "Na3Li4Sn2", "space_group": "P-3m1", "property": "Bader charges", "method": {"name": "r²SCAN, with Bader's analysis of the density", "program": "our DFT code", "known_error": "In our tests on over 100 crystals, our DFT code's and VASP's mean charges of an element differed by 0.01 e in the median, and by about 0.3 e at most, in perchlorates, where our DFT code's match a calculation with all the electrons."}, "notes": ["A Bader charge is not an oxidation state: in a salt it's usually smaller, and in an alloy it also counts how the atoms share the space.", "Our own script averages the atoms' charges, and gives any maximum of the density on a bond between two like atoms of a non-metal or metalloid to those atoms.", "Electrons between the atoms, as in an electride, count as an atom's unless the density has a maximum there.", "The values leave out spin–orbit coupling."], "values": {"mean_charges_e": {"Na": 0.74, "Li": 0.85, "Sn": -2.81}, "mean_basin_volumes_Å3": {"Na": 11.2, "Li": 4.5, "Sn": 73.0}}, "structure": {"cell": {"a": 4.901, "c": 9.482}, "sites": [["Na", "1a", 0, 0, 0], ["Na", "2d", "1/3", "2/3", 0.4187], ["Li", "2c", 0, 0, 0.2914], ["Li", "2d", "1/3", "2/3", 0.1044], ["Sn", "2d", "1/3", "2/3", 0.7769]], "relaxed_in": "r²SCAN", "starting_structure": "a calculated one from the Alexandria database"}, "ground_state": {"method": "r²SCAN", "program": "our DFT code", "energy_above_hull_meV_per_atom": 18, "magnetic_order": "none"}, "run_times": {"this_property": ["Our DFT code, r²SCAN single point with Bader charges (9 atoms, 576 k-points): 9 s on 4 vCPUs (AMD EPYC)."]}}